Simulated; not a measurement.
{"formula": "BeSe", "space_group": "P6_3/mmc", "property": "surface energy and band edges", "of": {"face": "(2 1 -3 0)", "terminations": ["2 Be, with Se at 0.38 Å beneath it as cut", "Se, with Se at 0.38 Å beneath it as cut"]}, "method": {"name": "r²SCAN on a slab", "program": "dft"}, "notes": ["The cut breaks 27.1 Be–Se (2.46 Å) bonds per nm², for the two new faces together.", "The slab's two sides differ, so its energy and stress are their means, and any pair of numbers is in the order of the terminations.", "The slab is bare and stoichiometric. A learned potential (PET-OMat) chose its cut."], "caution": "Some of these results are doubtful; see the notes after them.", "values": {"mean_surface_energy_J_per_m2": null, "ionisation_energy_eV": null, "electron_affinity_eV": null}, "structure": {"cell": {"a": 3.514, "c": 5.549}, "sites": [["Be", "2a", 0, 0, 0], ["Se", "2c", "1/3", "2/3", 0.25]], "relaxed_in": "r²SCAN", "starting_structure": "a calculated one from the Open Quantum Materials Database", "slab": {"atoms": 56, "thickness_A": 16.1, "surface_cell": {"a": 5.55, "b": 9.3, "gamma": 90.0}}}, "ground_state": {"method": "r²SCAN", "program": "dft", "energy_above_hull_meV_per_atom": 565, "magnetic_order": "none"}, "notes_on_the_results": {"notes": ["As cut, the slab has an electric field inside, from a polar cut or from charge that passes between its sides, and it wasn't relaxed. Another termination of this face needn't have one. Such a field tilts a slab's levels, and makes its energy depend on its thickness. So its figures are unreliable, and none is given as a value.", "The remaining notes are on the crystal's structure and ground state.", "The crystal lies 565 meV per atom above another structure of this formula, one from the Materials Project in space group F-43m.", "At its size, the gap in r²SCAN is typically 20 to 40% too narrow, by our tests, and can be under half the real one."], "on_the_method": {"known_error": "None applies, since it gives no value."}}, "run_times": {"this_property": ["The learned potential PET-OMat, first guess at the structure, which DFT may not use (4 atoms): 10 s on 4 vCPUs (AMD EPYC).", "The learned potential PET-OMat, screening and relaxations of candidate slabs, 3 runs (at most 128 atoms): from 84 s (1 face) to 3.3 min (13 faces) on 16 vCPUs, summing to 6.1 min.", "r²SCAN relaxation in a fixed cell, 4 runs (cell with vacuum): from 12 s (20 atoms, 28 k-points, 4 steps) to 45 s (40 atoms, 16 k-points, 16 steps) on 16 vCPUs (AMD EPYC), summing to 89 s.", "r²SCAN single point, 6 runs: from 7 s (4 atoms, 600 k-points) to 30 s (28 atoms, 30 k-points, cell with vacuum) on 4 vCPUs (AMD EPYC), summing to 89 s.", "r²SCAN single point, 5 runs: from 13 s (28 atoms, 48 k-points, cell with vacuum) to 93 s (56 atoms, 60 k-points, cell with vacuum) on 16 vCPUs (AMD EPYC), summing to 3.3 min.", "r²SCAN single point with band energies, 2 runs (cell with vacuum): 23 s (28 atoms, 48 k-points, bands at 37 k-points) and 33 s (40 atoms, 30 k-points, bands at 22 k-points) on 16 vCPUs (AMD EPYC).", "r²SCAN single point with band energies, 2 runs (4 atoms, bands at 1 k-point): 5 s (320 k-points) and 5 s (384 k-points) on 4 vCPUs (AMD EPYC).", "HSE06 single point with band energies (4 atoms, 320 k-points, bands at 2 k-points): 10 s on 16 vCPUs (AMD EPYC).", "HSE06 single point (20 atoms, 15 k-points, cell with vacuum): 19 s on 16 vCPUs (AMD EPYC).", "Together these used 3.4 vCPU-hours.", "These runs were for 3 cuts of its faces together."]}}